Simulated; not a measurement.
{"formula": "Hf3CAs", "space_group": "Cmcm", "property": "electric field gradients and quadrupole couplings", "method": {"name": "r²SCAN", "program": "dft", "known_error": "In our tests on 74 crystals, 83 quadrupole couplings of various elements lay typically 10% from the measured ones, and within 25% four times in five, though small ones can be far off."}, "notes": ["The gradients are for atoms at rest. Vzz is the tensor's principal value of largest size. A coupling is the size of eQVzz/h, for the isotope's tabulated quadrupole moment Q (Stone, IAEA, INDC(NDS)-0833, 2021). A site's number counts its element's sites in the structure's order.", "Spin–orbit coupling is left out, which can move the gradients at and beside Hf. In our tests it moved some heavy elements' by next to nothing, and Bi's in Bi₂Se₃ by over half."], "caution": "Some of these results are doubtful; see the notes after them.", "values": {"sites": {"Hf1": {"Vzz_1e21_V_per_m2": -35.7, "asymmetry": 0.85, "isotope": "177Hf", "quadrupole_coupling_size_MHz": 2909, "highest_NQR_line_MHz": 575}, "Hf2": {"Vzz_1e21_V_per_m2": 14.3, "asymmetry": 0.14, "isotope": "177Hf", "quadrupole_coupling_size_MHz": 1162, "highest_NQR_line_MHz": 248}, "C": {"Vzz_1e21_V_per_m2": -0.53, "asymmetry": 0.06}, "As": {"Vzz_1e21_V_per_m2": -7.65, "asymmetry": 0.12, "Vzz_axis": "along a", "isotope": "75As", "quadrupole_coupling_size_MHz": 57.5, "highest_NQR_line_MHz": 28.8}}}, "structure": {"cell": {"a": 3.451, "b": 11.051, "c": 8.657}, "sites": [["Hf", "4c", 0, 0.058, 0.25], ["Hf", "8f", 0, 0.3694, 0.0562], ["C", "4a", 0, 0, 0], ["As", "4c", 0, 0.7457, 0.25]], "relaxed_in": "r²SCAN", "starting_structure": "a calculated one from the Alexandria database"}, "ground_state": {"method": "r²SCAN", "program": "dft", "energy_above_hull_meV_per_atom": 0, "magnetic_order": "none"}, "notes_on_the_results": {"notes": ["By Löwdin's projections, As's p orbital along the axis of Vzz holds 1.29 electrons, and the two across it 1.25 each on average. These counts move charge from anions to cations, so they compare only between sites with like neighbours, and to about 0.03 electron. In our tests an imbalance of under 0.2 electron followed the gradient poorly.", "At Hf1, Hf2 and C, a coarser mesh of k-points may change the gradient by up to a quarter, or by 0.04 × 10²¹ V/m² where it is small.", "Where the asymmetry is near 1, Vzz's sign and axis say little."]}, "run_times": {"this_property": ["r²SCAN single point with electric field gradients, 2 runs (10 atoms): 22 s (1,080 k-points) and 36 s (2,430 k-points) on 16 vCPUs (AMD EPYC).", "r²SCAN single point (10 atoms, 576 k-points): 57 s on 4 vCPUs (AMD EPYC).", "Together these used 19 vCPU-minutes."]}}